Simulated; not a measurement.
{"formula": "NiRh5Se8", "space_group": "F-43m", "property": "orbital make-up of the electronic states", "method": {"name": "r²SCAN, with Löwdin's projections of the states", "program": "our DFT code", "known_error": "In our tests on 61 crystals, our DFT code and VASP agreed within 0.05 eV on a centre and 1 point on a share nine times in ten, but another choice of orbitals often changes a share by 10 to 60% of itself, and typically moves a centre by 0.1 eV, or by 0.3 for an early metal's d and 0.7 for a metal's p."}, "notes": ["Our DFT code projects the states on free atoms' orbitals, made orthogonal by Löwdin's method, and our own script averages over energy, so counts and shares are approximate.", "A shell's centre is the mean energy of the middle 80% of its filled states, over all its element's atoms, and its marks are the means around their 10% and 90% points. Its count includes its share of the bonds, so a formally empty shell has one too.", "Energies are from the Fermi level, and states are counted down to −12 eV, or −17 for Se 4p. A shell may have gaps between its marks, so its centre is a mean and needn't be a level. Weight in a distant band can pull a mark far out, and the centre too.", "Densities of states are of both spins, and are converged to about 5%, except beside narrow peaks and in dips. Those at the Fermi level are averaged over about 0.1 eV, so beside a steep edge they take in its tail.", "The rest of the states lies in shells that aren't named, such as most elements' outer s, or in no orbital, as between the atoms. Most metals' empty p shells aren't projected on, so their neighbours' counts and shares take in part of that weight.", "These states are calculated without spin–orbit coupling, which would split Se 4p."], "structure": {"cell": {"a": 10.239}, "sites": [["Ni", "4a", 0, 0, 0], ["Rh", "4c", 0.25, 0.25, 0.25], ["Rh", "16e", 0.6269, 0.6269, 0.6269], ["Se", "16e", 0.3838, 0.3838, 0.3838], ["Se", "16e", 0.8698, 0.8698, 0.8698]], "relaxed_in": "r²SCAN", "starting_structure": "a calculated one from the Alexandria database"}, "values": {"filled_shells": {"Ni 3d": {"electrons_per_atom": 8.8, "centre_eV": -1.64, "lower_mark_eV": -3.7, "upper_mark_eV": -0.6}, "Rh 4d": {"electrons_per_atom": 8.0, "centre_eV": -2.73, "lower_mark_eV": -5.3, "upper_mark_eV": -1.0}, "Se 4p": {"electrons_per_atom": 4.3, "centre_eV": -4.11, "lower_mark_eV": -6.0, "upper_mark_eV": -1.1}}, "states_at_the_fermi_level_per_eV_per_atom": 0.61, "mean_states_per_eV_per_atom_in_ranges_from_the_fermi_level": {"−1.5 to 0 eV": 0.84, "−0.3 to 0 eV": 0.53, "0 to 0.3 eV": 0.46, "0 to 1.5 eV": 0.38}, "shares_at_the_fermi_level_percent": {"Rh 4d": 45, "Se 4p": 37, "Ni 3d": 10, "the rest": 7}, "states_at_the_fermi_level_per_eV_per_atom_of_its_element": {"Ni 3d": 0.87, "Rh 4d": 0.78, "Se 4p": 0.4}}, "ground_state": {"method": "r²SCAN", "program": "our DFT code", "energy_above_hull_meV_per_atom": 28, "magnetic_order": "none"}, "notes_on_the_results": {"notes": ["Within 1.5 eV of the Fermi level the density of states, per eV and atom and averaged over about 0.1 eV, is highest (1.95) at the lower end of that range. Within 1.5 eV of the Fermi level it is lowest (0.10) at +0.95 eV."]}, "run_times": {"this_property": ["Our DFT code, r²SCAN single point with density of states (14 atoms, 6×6×6 k-mesh, 11×11×11 k-mesh for the density of states): 25 s on 16 vCPUs (AMD EPYC)."]}}